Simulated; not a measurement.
{"formula": "FrLa(SeO3)2", "space_group": "C2/c", "property": "electric field gradients and quadrupole couplings", "method": {"name": "r²SCAN", "program": "dft", "known_error": "In our tests on 74 crystals, 83 quadrupole couplings of various elements lay typically 10% from the measured ones, and within 25% four times in five, though small ones can be far off."}, "notes": ["The gradients are for atoms at rest. Vzz is the tensor's principal value of largest size. A coupling is the size of eQVzz/h, for the isotope's tabulated quadrupole moment Q (Stone, IAEA, INDC(NDS)-0833, 2021). A site's number counts its element's sites in the structure's order.", "We haven't compared a gradient at Fr with measurement, so the known error doesn't cover it.", "The values leave out spin–orbit coupling.", "The remaining notes are on the crystal's structure and ground state.", "Nearly all the compounds of Fr from which the hull is built are copies of like elements' compounds, so a missing competing phase is likelier than usual.", "The gap in r²SCAN is typically 20 to 30% too narrow, by our tests."], "values": {"sites": {"Fr": {"Vzz_1e21_V_per_m2": -19.7, "asymmetry": 0.35}, "La": {"Vzz_1e21_V_per_m2": -10.2, "asymmetry": 0.63, "Vzz_axis": "at 27° to its shortest bond (to O)", "isotope": "139La", "quadrupole_coupling_size_MHz": 50.9, "highest_NQR_line_MHz": 10.5}, "Se": {"Vzz_1e21_V_per_m2": -34.8, "asymmetry": 0.17}, "O1": {"Vzz_1e21_V_per_m2": 13.2, "asymmetry": 0.07, "isotope": "17O", "quadrupole_coupling_size_MHz": 8.16, "highest_NQR_line_MHz": 2.45}, "O2": {"Vzz_1e21_V_per_m2": 13.5, "asymmetry": 0.2, "isotope": "17O", "quadrupole_coupling_size_MHz": 8.36, "highest_NQR_line_MHz": 2.49}, "O3": {"Vzz_1e21_V_per_m2": 13.7, "asymmetry": 0.12, "isotope": "17O", "quadrupole_coupling_size_MHz": 8.47, "highest_NQR_line_MHz": 2.53}}}, "structure": {"cell": {"a": 9.138, "b": 10.927, "c": 8.118, "beta": 109.86}, "sites": [["Fr", "4e", 0, 0.1651, 0.25], ["La", "4e", 0, 0.5612, 0.25], ["Se", "8f", 0.2078, 0.1175, 0.8021], ["O", "8f", 0.0981, 0.3926, 0.0665], ["O", "8f", 0.1771, 0.267, 0.7482], ["O", "8f", 0.2329, 0.0496, 0.626]], "relaxed_in": "r²SCAN", "starting_structure": "a guess, made by putting other elements into another crystal's structure, with its cell estimated from like compounds, by learned potentials and a fit to DFT's volumes"}, "ground_state": {"method": "r²SCAN", "program": "dft", "energy_above_hull_meV_per_atom": 2, "magnetic_order": "none"}, "run_times": {"this_property": ["r²SCAN single point with electric field gradients (20 atoms, 96 k-points): 20 s on 16 vCPUs (Intel Xeon)."]}}